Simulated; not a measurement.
{"film": "amorphous In–Zn oxide (In:Zn = 5:1)", "defect": "two added H, from a split H₂", "method": "Plane-wave PAW DFT in VASP 6.6.1, with the potentials In_d, Ga_d_GW, Zn, O and H, at 450 eV, in a periodic amorphous cell of about 72 metal atoms, made self-consistent at the one k-point (¼, ¼, ¼). Each run begins with a rough one in PBEsol, which in a charged cell gives a BRMIX warning, as it starts from neutral atoms. Every run is a single point at a structure that r²SCAN relaxed in our DFT code, in a cell that a learned potential had quenched. A defect's structure is a minimum from a search about one site. It needn't be the lowest there, nor its charge the stable one. The cell has one defect for about 100 O, and a uniform background cancels any charge. Its O are matched to the perfect film's by the least movement, which also names any vacant site, and a distance from the defect is from the nearest of that site and its H. r²SCAN and LAK are meta-GGAs, and HSE06 is a screened hybrid. A shift is a core electron's binding energy, as XPS sees it, less its element's mean in the perfect cell. An initial-state shift has no hole, and is that of the depth of r²SCAN's 1s level, for the metals too. A shift with the hole comes from the cost in total energy of taking an electron from one atom's O 1s, In 3d, Ga 2p or Zn 2p shell and out of the cell, while the valence electrons relax, without spin, and the atoms and the other core electrons are held. That cost less the 1s level's depth is set against its mean over eight O, or two atoms of that metal, drawn at random from the perfect cell, and the difference is added to the initial-state shift. A defect's cell is aligned with the perfect one on the levels of the half of the atoms that lie furthest from the defect. The atoms described are any hydroxyl's O, the nearest metal to any H on metal and, where electrons are trapped, the nearby metal or pair of metals whose spheres gain most s electrons in r²SCAN. Beside an H, those must also match the metals that hold the electrons in our DFT code. If that leaves no O or no metal, the most changed one is added, which is that within 4 Å whose 1s level the defect moves most, up or down. In, Ga and Zn count as bonded to O within 2.65, 2.35 and 2.5 Å, and to H within 2.45, 2.2 and 2.25, and H to O within 1.3.", "film's_making": "The film is modelled by 7 cubic, periodic and stoichiometric cells of 174 atoms, with no surface and no hydrogen of their own. A learned potential cooled each from a melt, at 30 K/ps from 1,900 to 700 K, at no pressure. Most compositions were cooled more slowly, but those like this one then tend to crystallise. 1 more of this film's cells was dropped for beginning to crystallise. r²SCAN relaxed the cells to zero pressure, though a cube keeps a shear stress of about 1 GPa, and aged them: it put a vacancy (neutral, and +2) or a proton at each O, or a hydride beside each metal atom, relaxed, undid that and relaxed again, and kept any form that was over 0.04 eV lower with no O–O or metal–metal bond. A wider search can still find lower ones. A sputtered or ALD film isn't made so, and its structure may differ.", "known_errors": "An initial-state shift can have the wrong sign beside a defect: in our first 450 or so defects, r²SCAN's hole added 0.4 to 1.0 eV at a hydroxyl, and took 0.3 to 1.0 eV from a metal with trapped electrons, 0.2 ± 0.1 from a hydride's metal and 0.1 ± 0.2 from an O beside a vacancy. Beside a charged defect that was alone, with no free carriers, the shifts would be roughly 0.2 eV higher for each positive charge and lower for each negative one, which can be 100% of them, and that isn't added. The few drawn atoms leave the zero of the shifts with a hole unsure by about 0.04 eV, or 8% of a shift of 0.5 eV. In five defects' cells, a cutoff of 600 eV or four k-points moved r²SCAN's shifts by at most 0.01 eV, or 2% of their mean size. Between gases, such shifts were within about 5% of those of PySCF with all electrons, though each metal had only two or three gases. No larger cell was tried, and no second code has repeated a film.", "lab_check": "Against hydroxyls' measured O 1s shifts in eight crystalline hydroxides and oxyhydroxides, r²SCAN's were 14% (0.16 eV) off on average, mostly too small, which passes our bar of 25%. LAK's and HSE06's were 12% off. In amorphous InGaZnO₄, ZnGa₂O₄ and ZnAl₂O₄, seven separations of O 1s from a metal's line, less the same in that metal's own oxide, were 92% (0.23 eV) off in r²SCAN, which misses that bar, though the sources themselves scatter by 0.1 to 0.3 eV. The shifts of metal–metal bonds in GaSe and InSe had the right sign and were 33% too small, but are too few for a test. No shift at a vacancy or a hydride was checked.", "series": "XPS shifts: split H₂ molecules in amorphous In–Zn oxide (In:Zn = 5:1)", "cell": {"name": "cell 3, site 105", "atoms_with_no_defect": "In60 Zn12 O102", "side_Å": 13.24, "film's_density_g/cm³": 6.63}, "charge": "0", "hydrogen_is": "one H on metal and a hydroxyl", "atoms_within_4_Å_of_the_defect_or_described_below,_by_their_numbers_in_this_cell,_xyz_in_Å": "H 174: 0.00 0.00 0.00; H 175: 0.33 1.42 0.02; O 105: -0.02 -0.92 -0.36; In 44: -0.98 2.15 -0.96; Zn 63: 0.77 -0.46 -2.17; O 159: -2.60 0.01 0.25; In 34: 1.45 -2.04 0.82; O 141: -1.89 2.72 0.82; O 112: 2.76 2.59 -0.38; O 134: 2.71 -0.76 -0.18; In 2: -2.03 -1.95 0.28; O 132: -0.22 1.15 -2.82; O 111: -1.23 -0.74 2.62; O 86: -0.39 4.20 -1.15; In 36: -2.11 1.11 2.11; O 94: -0.24 1.84 3.17; In 52: 1.62 2.83 2.63; O 87: 2.71 1.06 2.27; O 116: -0.26 -3.33 0.63; In 0: 3.75 0.94 0.48; O 144: 0.48 -2.27 -2.85; O 95: 1.76 -1.57 2.83; In 6: 0.42 -0.17 3.70; O 148: -2.88 1.83 -1.99; O 106: 0.48 4.55 2.28; O 158: -1.98 -3.03 -1.62; O 92: 2.54 0.20 -3.04", "atoms": [{"line": "O 1s of atom 105", "is": "a hydroxyl's O", "neighbours_(and_how_many_O_each_metal_has)": "Zn at 2.02 Å (4 O), In at 2.19 Å (5 O), In at 2.35 Å (6 O); H at 0.988 Å", "from_the_defect_Å": 0.99, "in_the_perfect_film": "Zn at 1.92 Å (4 O), In at 2.12 Å (5 O), In at 2.20 Å (6 O)", "moved_from_there_Å": 0.28, "initial-state_shift_in_r²SCAN_eV": 0.47, "of_which_the_change_from_the_perfect_film_eV": 1.15, "shift_with_the_hole_eV": {"r²SCAN": 1.08, "LAK": 1.16, "HSE06": 1.08}}, {"line": "In 3d of atom 44", "is": "the nearest metal to an H on metal", "neighbours": "O at 2.08, 2.13, 2.18 and 2.24 Å; H at 1.80 Å; nearest metal Zn at 3.10 Å", "from_the_defect_Å": 1.8, "in_the_perfect_film": "O at 2.01, 2.10, 2.14 and 2.15 Å; nearest metal Zn at 3.02 Å", "moved_from_there_Å": 0.18, "initial-state_shift_in_r²SCAN_eV": -0.31, "of_which_the_change_from_the_perfect_film_eV": -0.64, "shift_with_the_hole_eV": {"r²SCAN": -0.43, "LAK": -0.49, "HSE06": -0.46}}], "other_atoms_within_4_Å": {"columns": "the atom (and its neighbours), its distance from the defect in Å, its initial-state shift in r²SCAN, and the change in that from the perfect film, in eV", "rows": ["Zn 63 (4 O) 2.34 0.17 0.25", "O 159 (In3) 2.61 -0.60 -0.08", "In 34 (5 O) 2.63 0.01 0.36", "O 141 (In3) 2.69 -0.94 -0.54", "O 112 (In3) 2.73 -0.33 -0.04", "O 134 (In3) 2.82 -0.26 0.19", "In 2 (6 O) 2.83 0.00 0.18", "O 132 (InZn3) 2.91 0.13 -0.34", "O 111 (In3, was In4) 2.99 -0.39 -0.09", "O 86 (In3) 3.10 0.04 0.00", "In 36 (6 O) 3.18 -0.47 -0.07", "O 94 (In4) 3.23 -0.17 -0.02", "In 52 (5 O) 3.23 -0.04 0.02", "O 87 (In3) 3.29 0.05 0.07", "O 116 (In4) 3.40 0.18 0.09", "In 0 (5 O) 3.49 -0.21 0.11", "O 144 (In2Zn) 3.68 0.03 0.06", "O 95 (In4) 3.69 -0.16 0.04", "In 6 (5 O) 3.73 -0.09 0.02", "O 148 (In2Zn2) 3.82 0.04 -0.07", "O 106 (In4) 3.86 -0.08 0.01", "O 158 (In4) 3.96 0.21 0.04", "O 92 (In3Zn2) 3.97 0.12 0.00"]}, "initial-state_shifts_in_r²SCAN_of_the_cell's_101_O_other_than_a_hydroxyl's": {"mean_change_from_the_perfect_film_of_the_16_within_4_Å_eV": -0.04, "greatest_eV": {"here": 0.78, "at_the_same_sites_in_the_perfect_film": 0.75}, "number_over_+0.8_eV": {"here": 0, "at_the_same_sites_in_the_perfect_film": 0}}, "mean_seconds_for_one_hole_on_16_vCPUs,_with_the_last_two_starting_from_r²SCAN's_orbitals": {"the start in PBEsol": 268, "r²SCAN": 439, "LAK": 562, "HSE06": 2436}, "run_times": ["r²SCAN ground state, with core levels and field gradients, in VASP, 2 runs (174 to 176 atoms): 604 to 684 s each on 16 vCPUs (AMD EPYC).", "single points with a core hole in r²SCAN, then LAK, then HSE06, in VASP, 2 runs (176 atoms): 3,083 to 4,328 s each on 16 vCPUs (AMD EPYC).", "LAK ground state, with core levels and field gradients, in VASP (176 atoms): 851 s on 16 vCPUs (Intel Xeon).", "HSE06 ground state, with core levels and field gradients, in VASP (176 atoms): 3,871 s on 16 vCPUs (AMD EPYC)."]}